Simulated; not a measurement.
{"formula": "CaTe2O5", "space_group": "P2_1/c", "property": "the electronic and static permittivities, Born charges and optical vibrations at Γ", "method": {"name": "the dielectric response, starting from the crystal as relaxed in r²SCAN0", "program": "our DFT code", "run_in": "r²SCAN0", "by_quantity": ["birefringence: r²SCAN0, of the electrons alone, at long wavelengths; in size", "refractive index: r²SCAN0, of the electrons alone, at long wavelengths"], "in_general": "Perturbation theory gives the electronic permittivity and, except in most magnets, the Born charges. Where it can't take the ground state's functional, another stands in. Harmonic vibrations give the ions' part. Against measurements, r²SCAN's electronic permittivity was typically 5% off (HSE06's 2%), at worst 31% high or 66% low, and the top frequency 3%. Across 120 crystals, r²SCAN's static permittivity was typically 4% off below 20, and 21% above. Our DFT code gives the electrons' response and force constants. A repeat uses VASP. Our own scripts take slopes where runs give only forces or Berry phases, impose symmetry and sum rules, find the modes, and apply Gonze and Lee's formulas.", "caveats": ["Our DFT code calculated the response to a field and the vibrations at Γ by perturbation theory in r²SCAN0, for the relaxed crystal. The force constants come from a coarser k-mesh than usual, and are corrected by the change that r²SCAN shows between the two. The field's k-mesh was a little too coarse. So the response is corrected by two thirds of the change that r²SCAN shows from that mesh to a converged one, since HSE06's electronic permittivity changed by about that share in our tests.", "Those differ slightly, which adds to the error of any difference between the runs, and can by itself fail a check."]}, "structure": {"cell": {"a": 9.426, "b": 5.718, "c": 11.021, "beta": 114.68}, "sites": [["Ca", "4e", 0.0228, 0.2013, 0.1395], ["Te", "4e", 0.2608, 0.6813, 0.2205], ["Te", "4e", 0.3499, 0.1416, 0.4903], ["O", "4e", 0.1192, 0.6412, 0.5867], ["O", "4e", 0.1375, 0.5149, 0.2829], ["O", "4e", 0.2071, 0.5204, 0.8454], ["O", "4e", 0.2261, 0.083, 0.5966], ["O", "4e", 0.4782, 0.6055, 0.0896]], "relaxed_in": "r²SCAN0", "starting_structure": "a measured one from the Crystallography Open Database"}, "values": {"electronic_permittivity": 3.24, "static_permittivity": 11.8, "refractive_index": 1.801, "birefringence": 0.142, "lowest_optical_vibration_at_Γ_in_cm⁻¹": 55, "highest_vibration_at_Γ_without_the_longitudinal_shift_in_cm⁻¹": 840, "highest_vibration_at_Γ_with_the_longitudinal_shift_in_cm⁻¹": 841}, "notes_on_the_results": {"notes": ["Our DFT code calculated the response to a field and the vibrations at Γ by perturbation theory in r²SCAN0, for the relaxed crystal. The force constants come from a coarser k-mesh than usual, and are corrected by the change that r²SCAN shows between the two. The field's k-mesh was a little too coarse. So the response is corrected by two thirds of the change that r²SCAN shows from that mesh to a converged one, since HSE06's electronic permittivity changed by about that share in our tests. Uncorrected, its mean is 3.23.", "Electronic permittivity ε∞, with the ions held: 3.04 along b, and from 3.14 to 3.55 in the plane of a and c, with a mean of 3.24. Well below the gap and above the vibrations, the mean gives a refractive index of 1.801, and the birefringence is 0.142.", "Born charges in e, as means over directions, with their range over an element's sites: Ca +2.58, Te +3.55, O −2.25 to −1.77.", "Static permittivity, with the ions free and the cell held: 9.29 along b, and from 7.72 to 18.4 in the plane of a and c, with a mean of 11.8. Of the 8.55 that the ions add to the mean, 1.77 comes from the vibration at 60 cm⁻¹ (kinetic energy 70% Te, 19% O and 11% Ca) and 0.73 from that at 263 cm⁻¹ (66% Ca, 18% O and 17% Te). The lowest vibration that adds 0.1 or more is at 56 cm⁻¹ (81% Te and 15% O), and adds 0.20. The polar vibrations' mean frequency, weighted by what each adds and taken over inverse squares, is 102 cm⁻¹.", "Optical vibrations at Γ, without the longitudinal shift, run from 55 to 840 cm⁻¹, and number 93. The lowest one's kinetic energy is 75% Te, 14% O and 11% Ca, and the highest one's 92% O. With the field that a long polar wave brings, the highest frequency in any direction is 841 cm⁻¹."]}, "run_times": {"this_calculation": ["Our DFT code, r²SCAN0 DFPT Γ-point phonons with their ground state (32 atoms, 9 k-points): 81 min on 32 vCPUs (Intel Xeon).", "Our DFT code, r²SCAN DFPT Γ-point phonons with their ground state, 2 runs (32 atoms): 69 s (9 k-points) and 84 s (16 k-points) on 16 vCPUs.", "Our DFT code, r²SCAN0 single point (32 atoms, 9 k-points): 24 s on 16 vCPUs (AMD EPYC).", "Our DFT code, r²SCAN0 DFPT permittivity and Born charges with their ground state (32 atoms, 9 k-points): 6.2 min on 32 vCPUs (AMD EPYC).", "Our DFT code, r²SCAN DFPT permittivity and Born charges with their ground state (32 atoms, 9 k-points): 2.5 min on 16 vCPUs (Intel Xeon).", "Our DFT code, r²SCAN DFPT permittivity and Born charges with their ground state (32 atoms, 16 k-points, 16-point k-mesh for the density and further k-points of its own for the field's response): 20 s on 16 vCPUs (AMD EPYC).", "Together these used 48 vCPU-hours."]}}